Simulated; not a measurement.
{"material": "amorphous Ge₂₅Si₁₈Te₃₉S₁₈", "family": "selector and phase-change alloys", "design": {"base": "Te", "second": "Ge", "second_percent": 25, "third": "Si", "third_percent": 18, "fourth": "S", "fourth_percent": 18}, "nominal_atomic_percent": {"Ge": 25.0, "S": 18.0, "Si": 18.0, "Te": 39.0}, "method": "One cell of this glass, which learned potentials quenched from the melt and DFT then relaxed. One cell's values scatter about the glass's. The melts were cooled under a load, which was chosen to bring six trial glasses near their measured densities. So fast a quench leaves more disorder than a real glass has, and the composition may really crystallise or unmix. VASP then calculated the cells in r²SCAN+rVV10 at one k-point, without spin. A cell counts as relaxed if no force is over 0.15 eV/Å. A learned potential proposes how the ions follow a strain or a field, and directions in which it slides are pinned. That can leave one cell's modulus a fifth too high. The moduli are Voigt's averages, an upper bound. Neighbours are counted within 0.4 Å of the sum of their covalent radii but not across four-membered rings, and their means are over the atoms. The mean bond length averages each kind of bond's median. The formation energy is from the elements' crystals and molecules, whose runs had their own cutoff and k-meshes, with no correction. The electrons' responses are plain r²SCAN's. The spectrum is of independent electrons on a finer mesh, with the empty bands raised by HSE06's shift. Tauc's line is fitted where α is 100,000 to 400,000 per cm. The index is at 1550 nm, from that spectrum alone. The index leaves out the defects' absorption, below the Tauc gap or under 0.25 eV in r²SCAN. A nearly gapless cell's index can be a fifth from the others'.", "check_against_measurements": {"summary": "Against measurements on chalcogenide films and glasses, this method's mean error, and its root-mean-square error in a change, were: density 3% low and 4% (32 cases, and 1 with no value); Young's modulus 14% low and 20% (32 cases); index 7% high and 11% (18 cases); dielectric constant κ 4% high and 24% (8 cases, and 2 with no value); Tauc gap 22% low and 29% (27 cases). Over amorphous materials of all sorts, they were 1% high and 2% for 50 bond lengths, and 1% high and 13% for 53 coordination numbers. Between like materials the Tauc gap did no better than predicting no change. There were too few cases to judge dielectric constant κ. No formation energy or thermal conductivity was compared.", "properties": {"density": {"bar": "met", "least_change_taken_as_resolved": "10%"}, "Young's modulus": {"bar": "missed, with an error in a change of 20%, against a bar of 13% and 44% for predicting no change", "least_change_taken_as_resolved": "22%"}, "refractive index": {"bar": "missed, with an error in a change of 11%, against a bar of 3.5% and 22% for predicting no change", "least_change_taken_as_resolved": "13%"}, "mean bond length": {"bar": "missed, with an error in a change of 2.7% among films, against a bar of 2% and 22% for predicting no change", "least_change_taken_as_resolved": "4%"}, "mean coordination number": {"bar": "missed, with an error in a change of 13% (15% among films), against a bar of 10% and 69% for predicting no change", "least_change_taken_as_resolved": "17%"}}, "failed": {"Tauc gap, between like materials": "an error in a change of 29%, against a bar of 9% and 24% for predicting no change"}}, "atoms_in_the_cell": {"Ge": 25, "S": 18, "Si": 18, "Te": 39}, "density_g_per_cm3": 4.195, "youngs_modulus_gpa": 20.792, "mean_coordination": 2.9, "mean_bond_length_angstrom": 2.518, "formation_energy_ev_per_atom": -0.114, "static_dielectric_constant": 14.02, "refractive_index": 3.229, "tauc_gap_ev": 0.866, "bulk_modulus_gpa": 15.632, "shear_modulus_gpa": 8.133, "electronic_dielectric_constant": 9.102, "hse06_gap_between_levels_at_gamma_ev": 0.924, "failures": [], "structure_from_the_learned_potential": {"cubic_cell_side_angstrom": 14.568, "positions_angstrom": {"Ge": [[11.273, 2.664, 14.17], [8.738, 2.922, 11.023], [7.531, 2.505, 8.764], [12.623, 6.363, 7.279], [14.205, 0.252, 3.473], [6.248, 3.561, 2.985], [0.111, 2.727, 6.961], [4.902, 2.545, 4.832], [10.574, 12.191, 2.397], [7.663, 11.041, 14.189], [3.824, 11.961, 13.605], [8.419, 1.732, 5.094], [8.172, 13.493, 7.605], [4.571, 13.068, 1.173], [0.507, 4.349, 10.452], [11.083, 3.361, 11.705], [8.082, 13.571, 11.261], [7.747, 2.022, 1.257], [13.468, 5.276, 3.931], [13.45, 8.851, 14.372], [10.408, 3.833, 2.953], [3.572, 5.92, 14.469], [7.433, 8.555, 14.341], [7.871, 5.343, 11.171], [8.56, 7.52, 12.338]], "S": [[0.823, 9.85, 10.227], [3.154, 8.881, 6.21], [10.607, 11.631, 4.719], [1.693, 3.204, 1.026], [12.731, 14.529, 12.998], [12.177, 9.97, 10.765], [4.714, 9.343, 3.11], [1.233, 3.294, 4.961], [5.641, 10.952, 6.322], [13.033, 4.315, 0.053], [0.828, 1.56, 11.968], [13.22, 2.032, 2.518], [6.411, 7.649, 5.322], [3.795, 2.849, 10.298], [2.635, 11.944, 8.011], [11.605, 6.542, 3.316], [1.169, 14.225, 0.314], [1.452, 4.485, 8.186]], "Si": [[14.173, 2.712, 0.722], [4.228, 4.768, 11.224], [2.343, 1.182, 1.323], [12.617, 8.411, 3.09], [5.975, 7.595, 3.21], [13.945, 11.14, 11.126], [4.995, 9.239, 5.222], [3.245, 3.224, 8.256], [12.58, 12.365, 4.879], [3.97, 10.347, 7.553], [11.292, 5.603, 10.886], [12.877, 8.966, 5.359], [2.063, 0.273, 3.463], [10.313, 11.017, 11.07], [2.673, 1.754, 5.137], [14.457, 0.966, 13.796], [13.665, 0.556, 11.156], [2.567, 11.129, 10.032]], "Te": [[9.199, 4.24, 0.533], [7.071, 12.391, 1.772], [10.924, 8.259, 6.804], [8.203, 4.385, 4.695], [8.507, 9.399, 10.442], [6.026, 11.68, 12.298], [8.205, 7.738, 2.122], [0.337, 8.438, 2.093], [5.814, 6.058, 9.778], [6.236, 0.317, 5.1], [11.246, 9.647, 1.351], [4.66, 1.007, 0.427], [0.07, 7.135, 5.784], [13.36, 12.53, 2.423], [6.425, 0.051, 9.353], [10.285, 13.051, 9.532], [9.79, 1.077, 2.985], [14.14, 10.963, 6.209], [2.496, 9.772, 13.889], [14.1, 13.196, 9.614], [4.946, 8.135, 13.571], [10.02, 11.988, 13.417], [14.412, 11.348, 13.632], [3.044, 12.543, 3.295], [12.906, 0.175, 5.729], [9.529, 5.751, 9.104], [8.224, 1.143, 12.881], [5.023, 4.255, 6.802], [4.416, 9.46, 9.831], [11.006, 7.032, 12.96], [12.367, 2.135, 9.733], [2.725, 0.858, 7.511], [5.347, 4.203, 13.403], [9.627, 1.286, 7.375], [4.512, 5.607, 2.659], [2.223, 6.205, 11.578], [12.22, 4.047, 6.149], [13.436, 6.517, 9.844], [2.663, 13.149, 11.564]]}}, "structure_relaxed_by_dft": {"cubic_cell_side_angstrom": 14.608, "positions_angstrom": {"Ge": [[11.334, 2.678, 14.238], [8.826, 2.925, 11.056], [7.532, 2.541, 8.825], [12.016, 6.241, 7.365], [14.272, 0.314, 3.483], [6.286, 3.522, 2.973], [14.603, 2.838, 6.944], [4.9, 2.569, 4.849], [10.914, 12.362, 2.185], [7.707, 11.023, 14.196], [3.906, 11.95, 13.574], [8.469, 1.74, 5.14], [8.187, 13.616, 7.633], [4.618, 13.061, 1.139], [0.504, 4.359, 10.528], [11.145, 3.458, 11.819], [8.181, 13.6, 11.296], [7.812, 2.071, 1.213], [13.73, 5.396, 3.912], [13.552, 8.816, 14.543], [10.483, 3.84, 3.005], [3.614, 5.904, 14.437], [7.461, 8.535, 14.391], [7.905, 5.325, 11.246], [8.605, 7.488, 12.418]], "S": [[0.846, 9.863, 10.264], [3.077, 8.849, 6.24], [10.545, 11.911, 4.488], [1.729, 3.174, 1.021], [12.806, 14.556, 13.068], [12.222, 9.941, 10.743], [4.646, 9.294, 3.105], [1.212, 3.243, 4.944], [5.548, 10.95, 6.289], [13.158, 4.321, 14.576], [0.858, 1.547, 12.044], [13.26, 2.093, 2.52], [6.342, 7.636, 5.343], [3.842, 2.895, 10.304], [2.549, 11.952, 7.989], [11.883, 6.518, 2.965], [1.203, 14.238, 0.355], [1.473, 4.567, 8.241]], "Si": [[14.237, 2.721, 0.719], [4.301, 4.812, 11.202], [2.392, 1.165, 1.344], [12.665, 8.481, 3.132], [5.975, 7.605, 3.233], [13.972, 11.126, 11.136], [4.905, 9.211, 5.225], [3.212, 3.287, 8.285], [12.542, 12.385, 4.937], [3.888, 10.363, 7.524], [11.469, 5.692, 11.012], [12.519, 8.869, 5.429], [2.102, 0.278, 3.492], [10.343, 10.954, 11.028], [2.676, 1.753, 5.18], [14.537, 0.945, 13.865], [13.724, 0.583, 11.238], [2.535, 11.182, 10.022]], "Te": [[9.246, 4.305, 0.515], [7.121, 12.39, 1.739], [10.322, 8.167, 6.301], [8.231, 4.361, 4.705], [8.534, 9.32, 10.449], [6.143, 11.781, 12.276], [8.226, 7.869, 2.201], [0.396, 8.76, 2.274], [5.902, 6.112, 9.759], [6.279, 0.346, 5.174], [11.287, 9.689, 1.351], [4.727, 0.995, 0.483], [14.315, 7.175, 6.048], [13.68, 12.471, 2.619], [6.466, 0.069, 9.451], [10.325, 12.993, 9.498], [9.83, 1.094, 3.017], [13.636, 10.85, 6.523], [2.512, 9.773, 13.939], [14.138, 13.242, 9.682], [4.995, 8.159, 13.557], [10.072, 11.931, 13.378], [14.477, 11.296, 13.657], [3.071, 12.59, 3.277], [13.022, 0.122, 5.758], [9.662, 5.739, 9.21], [8.398, 1.101, 12.926], [5.031, 4.273, 6.827], [4.402, 9.522, 9.817], [11.062, 7.146, 13.064], [12.407, 2.167, 9.843], [2.701, 0.902, 7.564], [5.475, 4.241, 13.366], [9.685, 1.375, 7.442], [4.575, 5.584, 2.627], [2.293, 6.207, 11.66], [12.223, 3.92, 5.738], [13.608, 6.566, 10.043], [2.609, 13.164, 11.616]]}}, "run_times": ["melt and quench on a learned NEP in LAMMPS, and an anneal on PET-MAD-S 1.6, 6 runs (100 atoms): 792 to 859 s each on 4 vCPUs (Intel Xeon).", "r²SCAN+rVV10 relaxation in VASP, 6 runs (100 atoms): 641 to 2,572 s each on 16 vCPUs (AMD EPYC).", "r²SCAN response to a field in VASP, 4 runs (100 atoms): 2,059 to 3,587 s each on 16 vCPUs (AMD EPYC).", "r²SCAN+rVV10 force constants in VASP, 4 runs (100 atoms): 599 to 896 s each on 16 vCPUs (AMD EPYC, Intel Xeon).", "r²SCAN+rVV10 elastic constants in VASP, 6 runs (100 atoms): 1,021 to 1,768 s each on 16 vCPUs (AMD EPYC).", "HSE06 levels in VASP, 4 runs (100 atoms): 138 to 273 s each on 16 vCPUs (AMD EPYC).", "r²SCAN optical spectrum in VASP, 4 runs (100 atoms): 660 to 1,052 s each on 16 vCPUs (AMD EPYC)."]}